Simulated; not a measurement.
{"formula": "TbVO4", "space_group": "I4_1/amd", "property": "the elastic constants, and the bulk, shear and Young's moduli", "method": {"name": "small strains, starting from the crystal as relaxed in BLYP", "program": "our DFT code", "run_in": "BLYP", "as_run": ["Our DFT code strained the relaxed crystal, in BLYP."], "in_general": "The cell is strained slightly along each independent direction, its atoms are relaxed, and the elastic constants are read from the stresses, in the ground state's own method and magnetic order. The moduli are Hill's means for a dense polycrystal at 0 K. They say how a perfect crystal gives at first, and nothing of when it yields or breaks. Our DFT code, VASP or ABINIT gives the forces and stresses, and our own scripts fit the constants to them. Outside our DFT code they also relax the atoms, and they correct VASP's stress for its cutoff.", "caveats": ["Our PAW files hold the 4f electrons of Tb in the core, as those of a trivalent ion, so its 4f moments and levels are left out unless a method treats that shell by name."]}, "notes": ["Our DFT code strained the relaxed crystal, in BLYP."], "caution": "Some of these results are doubtful; see the notes after them.", "values": {"bulk_modulus_in_GPa": 120, "shear_modulus_in_GPa": 48, "Young's_modulus_in_GPa": 128}, "structure": {"origin_choice": 2, "cell": {"a": 7.291, "c": 6.395}, "sites": [["Tb", "4a", 0, 0.75, 0.125], ["V", "4b", 0, 0.25, 0.375], ["O", "16h", 0, 0.0673, 0.2023]], "relaxed_in": "BLYP", "starting_structure": "a measured one from the Crystallography Open Database"}, "notes_on_the_results": {"notes": ["Elastic constants in GPa (atoms relaxed under strains of about 1%, x along a and y in the plane of a and b): C₁₁ = 215, C₁₂ = 39.0, C₁₃ = 77.7, C₃₃ = 281, C₄₄ = 43.7, C₆₆ = 18.7.", "A polycrystal, by Hill's mean: bulk modulus 120 GPa, shear modulus 48.2 GPa, Young's modulus 128 GPa, Poisson's ratio 0.32. The crystal is so anisotropic that the mean is only a rough guide, since Reuss's and Voigt's bounds put the shear modulus between 40.7 and 55.8 GPa."]}, "run_times": {"this_calculation": ["Our DFT code, BLYP relaxation in a fixed cell for the elastic constants, 2 runs (12 atoms, 5×5×5 k-mesh, 6 steps): 9 to 11 s each on 16 vCPUs (AMD EPYC).", "Our DFT code, BLYP relaxation in a fixed cell for the elastic constants, 2 runs (12 atoms, 5×5×5 k-mesh): 12 s (4 steps) and 19 s (3 steps) on 4 vCPUs (AMD EPYC).", "Together these used 7.4 vCPU-minutes."]}}